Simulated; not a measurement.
{"material": "Cr(110) on ZrO₂(100) (polar orthorhombic hafnia structure)", "family": "metal films on oxides and halides", "design": {"metal": "Cr(110)", "substrate": "o-ZrO2(100)"}, "interface": "Cr(110) on ZrO₂(100) (polar orthorhombic hafnia structure)", "metal_structure": "bcc", "model": "A clean film on a clean face, at 0 K. It is strained to a common cell with at least six of its atoms to a layer, and never to a smaller one or a multiple of that, even where the two lattices match, so it usually meets the face at many different sites. The work of adhesion is the work to part them, or twice the metal's surface energy if that is less. The contact angle follows from it by the Young–Dupré equation.", "method": "r²SCAN+rVV10 with PAW at 450 eV, in our DFT code. The learned potential PET-MAD searched for the face's reconstruction and the film's placing, and DFT relaxed the lowest that it found, with the ceramic's lower half held and the film's outer layers rigid. There is no dipole correction. Each material's crystal and surface energy, and an insulator's band edges, were calculated once beforehand, and aren't among this design's timed runs.", "check_against_measurements": {"summary": "The work of adhesion was compared with published wetting, mostly read at second hand (Harding 1970, Ogino 1973, Li 1992, Gladkikh 2015, and others). Nearly all is of liquid drops, whose works were divided by 0.78, the median ratio of the liquids' measured tensions to the calculated surface energies. On 46 pairs, changes were 0.73 J/m² off, against 0.84 for predicting none, but changes of substrate alone were no better than predicting none, and Fe, Co and Ni on silica came out about 1 J/m² too low. So the least change is supported only for a change of metal. A single contact angle, fitted to all pairs, does better, at 0.60. Pairs that reacted in the laboratory were left out, though some are allowed here, such as Ti on MgO. The angle was not scored, and the height and the barrier are unchecked. Three pairs that were found later, on Y₂O₃ and BaTiO₃, were missed by 0.4 to 0.6 J/m², and leave those figures nearly as they are. Only 16 of the listed crystals were compared, so the rest are unchecked, as are films of Sb, Bi and compounds.", "properties": {"work of adhesion": {"bar": "missed, with an error in a change of 0.73 J/m² where at most 0.45 was allowed, and 73% of signs right where 80% were needed", "least_change_taken_as_resolved": "0.8 J/m²"}}, "failed": {"a work of adhesion's change between two substrates": "an error in a change of 0.68 J/m², against a bar of 0.45 and 0.60 for predicting no change"}}, "warnings": ["This method makes chromium far too magnetic, with 2.4 to 2.8 μB inside test films and a lattice constant of 2.945 Å in our DFT code, and 2.7 μB and 2.950 Å for the crystal in VASP, against a measured 0.62 μB and 2.884 Å (as quoted by Harris-Lee et al. 2021, arXiv:2103.02532). Held nonmagnetic, in cells of other strains, its surface energy was a quarter higher, and its work to part about 0.1 J/m² higher on three oxides and 1.0 higher on one nitride. So its values needn't be real chromium's.", "The pair was screened for reactions by a potential with no spin, which can miss this metal's."], "work_of_adhesion_J_per_m2": 2.2, "work_to_part_J_per_m2": 2.2, "work_to_part_before_sides_relax_J_per_m2": 2.7, "work_to_part_by_PET_MAD_J_per_m2": 2.39, "given_back_as_sides_relax_J_per_m2": {"film": 0.08, "ceramic": 0.42}, "contact_angle_degrees": 107, "metal_surface_energy_J_per_m2": 3.13, "ceramic_surface_energy_mean_of_both_faces_J_per_m2": 1.82, "first_layer_above_highest_ceramic_atom_angstrom": 1.53, "first_layer_to_nearest_ceramic_atom": {"Cr–O": {"least_angstrom": 1.92, "mean_angstrom": 2.18, "film_atoms": 12, "film_atoms_near_the_least": 9, "near_means_within_angstrom": 0.35}, "Cr–Zr": {"least_angstrom": 2.9, "mean_angstrom": 3.08, "film_atoms": 12, "film_atoms_near_the_least": 12, "near_means_within_angstrom": 0.35}}, "in_the_top_angstrom_of_a_cell_of_the_bare_face": "2 O and 1 Zr", "area_angstrom2": 77.2, "film_principal_strains": [0.0524, -0.0033], "angle_as_laid_between_film_shortest_in_plane_bond_and_face_shortest_repeat_degrees": 0.0, "k_mesh": [5, 2, 1], "electron_barrier_with_HSE06_edges_eV": 1.28, "ceramic_HSE06_gap_on_its_mesh_eV": 5.52, "barrier_range_over_the_middle_atoms_eV": 0.31, "barrier_definition": "The bulk's HSE06 conduction edge, lined up on the electrostatic potential at the slab's middle atoms, less the slab's r²SCAN+rVV10 Fermi level. The range is the span of those atoms' line-ups. That span is between single sites of a thin, relaxed slab, and isn't the mean's error. In 173 test designs the innermost atoms alone moved the mean by at most about 0.25 eV.", "bulk_HSE06_and_r2SCAN_edges_seconds_on_16_CPUs": 137, "crystals": ["ZrO₂ is indexed in Pca21, with a = 5.271 Å, b = 5.061 Å, c = 5.084 Å, as DFT relaxed it. It started from the Materials Project's entry mp-556605, which PET-MAD relaxed first."], "structure_relaxed_by_PET_MAD": {"cell_angstrom": [[0.0, 5.084, 0.0], [-15.184, 0.0, 0.0], [0.0, 0.0, 28.378]], "elements": ["O", "O", "O", "O", "O", "O", "Zr", "Zr", "Zr", "Zr", "Zr", "Zr", "O", "O", "O", "O", "O", "O", "O", "O", "O", "O", "O", "O", "Zr", "Zr", "Zr", "Zr", "Zr", "Zr", "O", "O", "O", "O", "O", "O", "O", "O", "O", "O", "O", "O", "Zr", "Zr", "Zr", "Zr", "Zr", "Zr", "O", "O", "O", "O", "O", "O", "O", "O", "O", "O", "O", "O", "Zr", "Zr", "Zr", "Zr", "Zr", "Zr", "O", "O", "O", "O", "O", "O", "Cr", "Cr", "Cr", "Cr", "Cr", "Cr", "Cr", "Cr", "Cr", "Cr", "Cr", "Cr", "Cr", "Cr", "Cr", "Cr", "Cr", "Cr", "Cr", "Cr", "Cr", "Cr", "Cr", "Cr", "Cr", "Cr", "Cr", "Cr", "Cr", "Cr", "Cr", "Cr", "Cr", "Cr", "Cr", "Cr", "Cr", "Cr", "Cr", "Cr", "Cr", "Cr", "Cr", "Cr", "Cr", "Cr", "Cr", "Cr"], "positions_angstrom": [[-5.031, 1.287, 5.5], [-15.154, 1.287, 5.5], [-10.093, 1.287, 5.5], [-7.622, 4.002, 5.714], [-2.561, 4.002, 5.714], [-12.684, 4.002, 5.714], [-8.908, 2.564, 6.45], [-3.847, 2.564, 6.45], [-13.97, 2.564, 6.45], [-6.284, 0.098, 6.616], [-1.223, 0.098, 6.616], [-11.346, 0.098, 6.616], [-7.37, 1.661, 7.29], [-2.308, 1.661, 7.29], [-12.431, 1.661, 7.29], [-10.01, 3.856, 7.591], [-4.948, 3.856, 7.591], [-15.071, 3.856, 7.591], [-10.007, 1.322, 8.09], [-4.946, 1.322, 8.09], [-15.068, 1.322, 8.09], [-7.329, 4.3, 8.458], [-2.267, 4.3, 8.458], [-12.39, 4.3, 8.458], [-6.279, 2.582, 9.055], [-1.218, 2.582, 9.055], [-11.341, 2.582, 9.055], [-8.959, 0.035, 9.337], [-3.898, 0.035, 9.337], [-14.02, 0.035, 9.337], [-7.946, 1.831, 9.902], [-2.884, 1.831, 9.902], [-13.007, 1.831, 9.902], [-5.254, 3.814, 10.425], [-0.193, 3.814, 10.425], [-10.316, 3.814, 10.425], [-5.254, 1.271, 10.615], [-0.193, 1.271, 10.615], [-10.316, 1.271, 10.615], [-7.934, 4.358, 11.12], [-2.867, 4.34, 11.132], [-13.013, 4.343, 11.155], [-8.941, 2.553, 11.656], [-3.889, 2.55, 11.666], [-14.019, 2.532, 11.669], [-6.267, 0.023, 11.959], [-1.192, 0.004, 11.981], [-11.323, 0.014, 11.95], [-7.278, 1.786, 12.56], [-2.277, 1.717, 12.664], [-12.385, 1.754, 12.599], [-9.99, 3.835, 12.976], [-4.909, 3.844, 13.019], [-15.053, 3.8, 13.041], [-9.978, 1.3, 13.296], [-4.899, 1.329, 13.352], [-15.035, 1.257, 13.372], [-7.325, 4.29, 13.704], [-2.241, 4.217, 13.709], [-12.322, 4.274, 13.787], [-6.255, 2.632, 14.328], [-1.215, 2.606, 14.362], [-11.313, 2.578, 14.312], [-8.934, 0.018, 14.517], [-3.866, 0.008, 14.561], [-13.994, -0.066, 14.587], [-7.85, 1.683, 15.122], [-2.325, 1.19, 15.455], [-12.756, 1.508, 15.329], [-5.511, 4.274, 15.609], [-14.664, 3.116, 15.633], [-9.948, 3.599, 15.592], [-2.474, 4.926, 17.02], [-0.063, 6.536, 17.068], [-4.965, 8.184, 17.036], [-10.292, 4.885, 17.055], [-7.642, 6.466, 16.974], [-12.986, 8.037, 16.873], [-2.718, 7.462, 16.989], [-0.16, 4.188, 17.074], [-5.198, 5.722, 17.046], [-10.175, 7.355, 17.068], [-7.561, 4.145, 17.199], [-12.639, 5.686, 17.072], [-3.861, 6.536, 18.896], [-1.371, 8.275, 18.896], [-6.377, 4.869, 18.903], [-11.459, 6.602, 18.875], [-8.917, 8.259, 18.865], [-13.971, 4.874, 18.894], [-1.353, 5.774, 18.903], [-13.997, 7.389, 18.836], [-3.839, 4.058, 18.898], [-8.969, 5.698, 18.9], [-6.372, 7.398, 18.89], [-11.499, 3.997, 18.87], [-2.607, 4.874, 20.795], [-0.076, 6.568, 20.795], [-5.138, 8.263, 20.795], [-10.199, 4.874, 20.795], [-7.668, 6.568, 20.795], [-12.73, 8.263, 20.795], [-2.607, 7.416, 20.795], [-0.076, 4.026, 20.795], [-5.138, 5.721, 20.795], [-10.199, 7.416, 20.795], [-7.668, 4.026, 20.795], [-12.73, 5.721, 20.795], [-3.872, 6.568, 22.878], [-1.342, 8.263, 22.878], [-6.403, 4.874, 22.878], [-11.464, 6.568, 22.878], [-8.934, 8.263, 22.878], [-13.995, 4.874, 22.878], [-1.342, 5.721, 22.878], [-13.995, 7.416, 22.878], [-3.872, 4.026, 22.878], [-8.934, 5.721, 22.878], [-6.403, 7.416, 22.878], [-11.464, 4.026, 22.878]]}, "structure_relaxed_by_DFT": {"cell_angstrom": [[0.0, 5.084, 0.0], [-15.184, 0.0, 0.0], [0.0, 0.0, 28.378]], "elements": ["O", "O", "O", "O", "O", "O", "Zr", "Zr", "Zr", "Zr", "Zr", "Zr", "O", "O", "O", "O", "O", "O", "O", "O", "O", "O", "O", "O", "Zr", "Zr", "Zr", "Zr", "Zr", "Zr", "O", "O", "O", "O", "O", "O", "O", "O", "O", "O", "O", "O", "Zr", "Zr", "Zr", "Zr", "Zr", "Zr", "O", "O", "O", "O", "O", "O", "O", "O", "O", "O", "O", "O", "Zr", "Zr", "Zr", "Zr", "Zr", "Zr", "O", "O", "O", "O", "O", "O", "Cr", "Cr", "Cr", "Cr", "Cr", "Cr", "Cr", "Cr", "Cr", "Cr", "Cr", "Cr", "Cr", "Cr", "Cr", "Cr", "Cr", "Cr", "Cr", "Cr", "Cr", "Cr", "Cr", "Cr", "Cr", "Cr", "Cr", "Cr", "Cr", "Cr", "Cr", "Cr", "Cr", "Cr", "Cr", "Cr", "Cr", "Cr", "Cr", "Cr", "Cr", "Cr", "Cr", "Cr", "Cr", "Cr", "Cr", "Cr"], "positions_angstrom": [[-5.031, 1.287, 5.5], [-15.154, 1.287, 5.5], [-10.093, 1.287, 5.5], [-7.622, 4.002, 5.714], [-2.561, 4.002, 5.714], [-12.684, 4.002, 5.714], [-8.908, 2.564, 6.45], [-3.847, 2.564, 6.45], [-13.97, 2.564, 6.45], [-6.284, 0.098, 6.616], [-1.223, 0.098, 6.616], [-11.346, 0.098, 6.616], [-7.37, 1.661, 7.29], [-2.308, 1.661, 7.29], [-12.431, 1.661, 7.29], [-10.01, 3.856, 7.591], [-4.948, 3.856, 7.591], [-15.071, 3.856, 7.591], [-10.007, 1.322, 8.09], [-4.946, 1.322, 8.09], [-15.068, 1.322, 8.09], [-7.329, 4.3, 8.458], [-2.267, 4.3, 8.458], [-12.39, 4.3, 8.458], [-6.279, 2.582, 9.055], [-1.218, 2.582, 9.055], [-11.341, 2.582, 9.055], [-8.959, 0.035, 9.337], [-3.898, 0.035, 9.337], [-14.02, 0.035, 9.337], [-7.946, 1.831, 9.902], [-2.884, 1.831, 9.902], [-13.007, 1.831, 9.902], [-5.254, 3.814, 10.425], [-0.193, 3.814, 10.425], [-10.316, 3.814, 10.425], [-5.254, 1.271, 10.615], [-0.193, 1.271, 10.615], [-10.316, 1.271, 10.615], [-7.947, 4.38, 11.106], [-2.86, 4.32, 11.096], [-12.993, 4.339, 11.121], [-8.944, 2.557, 11.681], [-3.916, 2.571, 11.696], [-14.039, 2.556, 11.687], [-6.295, 0.058, 11.99], [-1.213, 0.014, 11.99], [-11.319, 0.002, 11.974], [-7.281, 1.833, 12.532], [-2.382, 1.635, 12.712], [-12.43, 1.724, 12.627], [-9.984, 3.817, 12.981], [-4.899, 3.906, 12.989], [-15.045, 3.856, 12.951], [-9.998, 1.279, 13.317], [-4.962, 1.391, 13.366], [-15.083, 1.303, 13.358], [-7.336, 4.316, 13.708], [-2.25, 4.177, 13.699], [-12.298, 4.288, 13.787], [-6.27, 2.718, 14.404], [-1.186, 2.631, 14.414], [-11.325, 2.55, 14.328], [-8.943, 0.004, 14.569], [-3.805, 0.121, 14.468], [-13.935, 0.045, 14.546], [-7.817, 1.637, 15.083], [-2.368, 1.24, 15.475], [-12.827, 1.665, 15.398], [-5.313, 4.357, 15.545], [-14.789, 3.484, 15.395], [-10.1, 3.655, 15.606], [-2.442, 4.942, 17.11], [-0.054, 6.608, 17.23], [-5.023, 8.27, 17.1], [-10.238, 4.925, 17.163], [-7.632, 6.588, 16.997], [-12.763, 8.34, 17.15], [-2.662, 7.505, 17.079], [-0.085, 4.152, 17.129], [-5.206, 5.765, 17.102], [-10.079, 7.419, 17.163], [-7.633, 4.058, 17.276], [-12.621, 5.775, 17.13], [-3.849, 6.612, 19.19], [-1.331, 8.321, 19.205], [-6.368, 4.925, 19.225], [-11.422, 6.617, 19.214], [-8.902, 8.297, 19.233], [-13.954, 4.926, 19.218], [-1.311, 5.78, 19.227], [-13.961, 7.474, 19.226], [-3.831, 4.081, 19.186], [-8.915, 5.769, 19.221], [-6.348, 7.453, 19.205], [-11.445, 4.07, 19.216], [-2.578, 4.922, 21.29], [-0.048, 6.617, 21.29], [-5.109, 8.312, 21.29], [-10.17, 4.922, 21.29], [-7.64, 6.617, 21.29], [-12.701, 8.312, 21.29], [-2.578, 7.465, 21.29], [-0.047, 4.075, 21.29], [-5.109, 5.77, 21.29], [-10.17, 7.465, 21.29], [-7.639, 4.075, 21.29], [-12.701, 5.77, 21.29], [-3.844, 6.617, 23.372], [-1.313, 8.312, 23.372], [-6.374, 4.922, 23.372], [-11.436, 6.617, 23.372], [-8.905, 8.312, 23.372], [-13.966, 4.922, 23.372], [-1.313, 5.77, 23.372], [-13.966, 7.465, 23.372], [-3.843, 4.075, 23.372], [-8.905, 5.77, 23.372], [-6.374, 7.465, 23.372], [-11.435, 4.075, 23.372]]}, "run_times": ["search of a film's placings with PET-MAD (120 atoms): 114 s on 16 vCPUs (AMD EPYC).", "r²SCAN+rVV10 relaxation of a slab in our DFT code (120 atoms): 995 s on 60 vCPUs (AMD EPYC).", "r²SCAN+rVV10 relaxation of a slab in our DFT code, 5 runs (48 to 72 atoms): 49 to 366 s each on 16 vCPUs (AMD EPYC).", "r²SCAN+rVV10 levels of a slab in our DFT code (120 atoms): 80 s on 60 vCPUs (AMD EPYC)."]}